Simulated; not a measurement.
{"formula": "ZnGa6Sn", "space_group": "P4/mmm", "property": "Mössbauer parameters", "of": {"nucleus": "119Sn"}, "method": {"name": "r²SCAN", "program": "dft", "known_error": "In our tests its isomer shifts missed 27 measured ones by 0.12 mm/s on average, and its splittings were typically a quarter off, and too large for tin(II)."}, "notes": ["The parameters are for atoms at rest. Velocities are for the γ ray of 23.87 keV. The splitting has the sign of eQVzz, for the excited level's tabulated quadrupole moment Q of −132 mb (Stone, IAEA, INDC(NDS)-0833, 2021).", "The isomer shift is against CaSnO₃ or SnO₂, from the density at the nucleus by a straight line that is fitted to the measured shifts of 27 sites. How well it ranks similar crystals hasn't been tested.", "Spin–orbit coupling is left out, which can move the gradients at and beside Sn. In our tests it moved some heavy elements' by next to nothing, and Bi's in Bi₂Se₃ by over half.", "The remaining notes are on the crystal's structure and ground state.", "r²SCAN puts grey tin, the reference for Sn, about 0.1 eV per atom too far below white tin, the metal (against the real difference in Mehl et al., arXiv:2010.07168). So a metal's formation energy can be about 0.1 eV too high for each Sn atom, as our fit to measured intermetallics also finds, with a wide scatter. That changes its energy above the hull only where elemental Sn is a competing phase."], "caution": "The crystal's structure or ground state is in some doubt; see the notes after the results.", "structure": {"cell": {"a": 4.193, "c": 8.542}, "sites": [["Zn", "1a", 0, 0, 0], ["Ga", "1c", 0.5, 0.5, 0], ["Ga", "1d", 0.5, 0.5, 0.5], ["Ga", "4i", 0, 0.5, 0.227], ["Sn", "1b", 0, 0, 0.5]], "relaxed_in": "r²SCAN", "starting_structure": "a calculated one from the Alexandria database"}, "values": {"sites": {"Sn": {"isomer_shift_mm_per_s": 2.68, "quadrupole_splitting_mm_per_s": -0.33, "Vzz_1e21_V_per_m2": 4.02, "asymmetry": 0, "Vzz_axis": "along c"}}}, "ground_state": {"method": "r²SCAN", "program": "dft", "energy_above_hull_meV_per_atom": 171, "magnetic_order": "none"}, "notes_on_the_results": {"notes": ["By Löwdin's projections, Sn's valence shell holds 1.45 s and 2.19 p electrons, of which the p orbital along the axis of Vzz holds 0.70 electrons, and the two across it 0.75 each on average. These counts move charge from anions to cations, so they compare only between sites with like neighbours, and to about 0.03 electron. In our tests an imbalance of under 0.2 electron followed the gradient poorly. In a few test crystals an s electron was worth about +3.6 mm/s of shift, and a p electron −0.4.", "The remaining notes are on the crystal's structure and ground state.", "Started from a learned potential's guess instead, DFT relaxes the crystal into another form, with space group P4/mmm and 18.79 Å³ per atom, which is 4 meV per atom lower."]}, "run_times": {"this_property": ["r²SCAN single point with electric field gradients (8 atoms, 2,700 k-points): 9 s on 16 vCPUs (AMD EPYC).", "r²SCAN single point with electric field gradients (8 atoms, 1,210 k-points): 43 s on 4 vCPUs (Intel Xeon).", "r²SCAN single point (8 atoms, 576 k-points): 34 s on 4 vCPUs (Intel Xeon).", "Together these used 7.5 vCPU-minutes."]}}